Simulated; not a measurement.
{"formula": "AgCoO2", "space_group": "P6_3/mmc", "property": "orbital make-up of the electronic states", "method": {"name": "r²SCAN+U (U = 2.3 eV on Co), with Löwdin's projections of the states", "program": "our DFT code", "known_error": "In our tests on eleven compounds of Cr to Ni, VASP's U, which acts on other orbitals than our DFT code's, gave the d states 1 to 9 points more of the valence edge, in one made the lowest empty state another band's, and moved the d states' centre up by up to 0.4 eV and the anion's p down by up to 0.6 in the five where those were compared, while another choice of orbitals often changes a share by 10 to 60% of itself."}, "notes": ["Our DFT code projects the states on free atoms' orbitals, made orthogonal by Löwdin's method, and our own script averages over energy, so counts and shares are approximate.", "A shell's centre is the mean energy of the middle 80% of its filled states, over all its element's atoms, and its marks are the means around their 10% and 90% points. Its count includes its share of the bonds, so a formally empty shell has one too.", "What a shell has below the lowest energy that is counted, as in the 2s bands of N, O and F, is left out, so its count can be short.", "Energies are from the valence-band top, and states are counted down to −12 eV. A shell may have gaps between its marks, so its centre is a mean and needn't be a level. Weight in a distant band can pull a mark far out, and the centre too.", "The U lowers the filled states of the shell that it acts on and raises the empty ones, so these figures depend on its size.", "The shares of the highest filled and the lowest empty state are means over any states that are degenerate with them. Those within 0.3 eV can differ, since a flatter band nearby can outweigh that state.", "The rest of the states lies in shells that aren't named, such as most elements' outer s, or in no orbital, as between the atoms. Most metals' empty p shells aren't projected on, so their neighbours' counts and shares take in part of that weight.", "The remaining notes are on the crystal's structure and ground state.", "r²SCAN+U puts Cu's and Ag's filled d levels too high, so such a compound's gap is typically 0.8 to 1.5 eV too narrow, and can close."], "structure": {"cell": {"a": 2.867, "c": 24.508}, "sites": [["Ag", "2a", 0, 0, 0], ["Ag", "2c", "1/3", "2/3", 0.25], ["Co", "4f", "1/3", "2/3", 0.625], ["O", "4e", 0, 0, 0.0858], ["O", "4f", "1/3", "2/3", 0.1642]], "relaxed_in": "r²SCAN+U (U = 2.3 eV on Co)", "starting_structure": "a calculated one from the Materials Project"}, "values": {"filled_shells": {"Ag 4d": {"electrons_per_atom": 9.7, "centre_eV": -3.46, "lower_mark_eV": -5.2, "upper_mark_eV": -1.7}, "Co 3d": {"electrons_per_atom": 7.2, "centre_eV": -2.2, "lower_mark_eV": -5.4, "upper_mark_eV": -0.8}, "O 2p": {"electrons_per_atom": 5.0, "centre_eV": -3.89, "lower_mark_eV": -6.4, "upper_mark_eV": -1.0}}, "shares_within_0.3_eV_of_the_valence_band_top_percent": {"Ag 4d": 40, "O 2p": 30, "Co 3d": 22, "the rest": 8}, "shares_within_0.3_eV_of_the_conduction_band_bottom_percent": {"Co 3d": 53, "O 2p": 9, "Ag 4d": 6, "the rest": 32}, "shares_of_the_highest_filled_state_percent": {"Ag 4d": 35, "O 2p": 32, "Co 3d": 26, "the rest": 7}, "shares_of_the_lowest_empty_state_percent": {"Co 3d": 55, "Ag 4d": 7, "O 2p": 5, "the rest": 33}}, "ground_state": {"method": "r²SCAN+U", "program": "our DFT code", "energy_above_hull_meV_per_atom": 0, "magnetic_order": "none"}, "run_times": {"this_property": ["Our DFT code, r²SCAN+U single point with density of states (16 atoms, 300 k-points, 1,452-point k-mesh for the density of states): 18 s on 16 vCPUs (AMD EPYC)."]}}